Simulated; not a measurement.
{"series": "The ions of RuO2Fₙ, in the gas", "what_changes": "the number of F ligands, n", "about": "These values are gathered from the members' own records, and the series may have further members that aren't given here. A pair of members is compared in the methods that have both. The methods disagree on it if two put it in opposite orders, each by more than any stated margin, and it's otherwise too close to tell if one is within that margin. Signs are counted likewise. A percentage is null where the mean size is within the margin. Agreement between methods doesn't show that they're right.", "quantities": [{"quantity": "the vertical ionisation energy, in eV", "methods_and_checks": ["Single points in PySCF, in a triple-zeta basis with diffuse functions (quadruple zeta for CCSD(T)), on ωB97X-D3(BJ) structures, with a shared spin–orbit shift and, unless the value is vertical, zero-point energy. A member may never have been made. The check that follows covers only the members that are marked as within it. On 24 measured vertical ionisation energies of transition metals' compounds (d⁰ and d¹⁰ halides and oxides, metallocenes and two carbonyls), ωB97M-V is off by a mean of 0.22 eV (2.3%), which passes the limit of 5% that was set beforehand, as do its trends."], "members": [{"member": "RuO2", "note": "It's within the check. ωB97M-V is 0.46 eV from CCSD(T) for this value, so the main value is unsure.", "ωB97M-V": 10.41, "PBE0-D3(BJ)": 10.18, "r²SCAN-D4": 9.78, "B2GP-PLYP-D3(BJ)": 9.78, "CCSD(T)": 9.96}, {"member": "RuO2F", "note": "The double hybrid lies 1.18 eV outside the other functionals' range for this value. Either side may be wrong, as where one determinant describes a species badly. In the reference determinant of B2GP-PLYP-D3(BJ), RuO2F⁺ at the neutral's structure is a mixture of spins (⟨S²⟩ is 2.32, against 2.00 for a pure triplet), which makes B2GP-PLYP-D3(BJ) less sure.", "ωB97M-V": 11.05, "PBE0-D3(BJ)": 10.86, "r²SCAN-D4": 10.57, "B2GP-PLYP-D3(BJ)": 12.23, "CCSD(T)": 10.86}, {"member": "RuO2F2", "note": "ωB97M-V is 0.41 eV from CCSD(T) for this value, so the main value is unsure. In the reference determinant of B2GP-PLYP-D3(BJ), RuO2F2⁺ at the neutral's structure is a mixture of spins (⟨S²⟩ is 1.31, against 0.75 for a pure doublet), which makes B2GP-PLYP-D3(BJ) less sure.", "ωB97M-V": 11.47, "PBE0-D3(BJ)": 11.18, "r²SCAN-D4": 10.66, "B2GP-PLYP-D3(BJ)": 11.98, "CCSD(T)": 11.06}], "agreement": {"margin": 0.05, "all methods": {"on_each_member's_sign": {"agree": 3, "disagree": 0}, "on_each_pair's_order": {"agree": 2, "disagree": 1}}, "PBE0-D3(BJ) against ωB97M-V": {"on_each_member's_sign": {"agree": 3, "disagree": 0}, "on_each_pair's_order": {"agree": 3, "disagree": 0}, "mean_difference": -0.237, "mean_absolute_difference_as_percent_of_the_mean_size": 2.2, "mean_absolute_difference_in_changes_between_members_as_percent_of_their_mean_size": 9.4}, "r²SCAN-D4 against ωB97M-V": {"on_each_member's_sign": {"agree": 3, "disagree": 0}, "on_each_pair's_order": {"agree": 3, "disagree": 0}, "mean_difference": -0.64, "mean_absolute_difference_as_percent_of_the_mean_size": 5.8, "mean_absolute_difference_in_changes_between_members_as_percent_of_their_mean_size": 31.1}, "B2GP-PLYP-D3(BJ) against ωB97M-V": {"on_each_member's_sign": {"agree": 3, "disagree": 0}, "on_each_pair's_order": {"agree": 2, "disagree": 1}, "mean_difference": 0.353, "mean_absolute_difference_as_percent_of_the_mean_size": 7.0, "mean_absolute_difference_in_changes_between_members_as_percent_of_their_mean_size": 170.8}, "CCSD(T) against ωB97M-V": {"on_each_member's_sign": {"agree": 3, "disagree": 0}, "on_each_pair's_order": {"agree": 3, "disagree": 0}, "mean_difference": -0.35, "mean_absolute_difference_as_percent_of_the_mean_size": 3.2, "mean_absolute_difference_in_changes_between_members_as_percent_of_their_mean_size": 24.5}}}, {"quantity": "the adiabatic ionisation energy, in eV", "methods_and_checks": ["Single points in PySCF, in a triple-zeta basis with diffuse functions (quadruple zeta for CCSD(T)), on ωB97X-D3(BJ) structures, with a shared spin–orbit shift and, unless the value is vertical, zero-point energy. A member may never have been made. Each ion has the lowest form that any start reached. Other isomers weren't searched for, and may lie lower. The check that follows covers only the members that are marked as within it. On 23 measured adiabatic ionisation energies of transition metals' compounds (small oxides, carbonyls, Cp compounds and three monofluorides), ωB97M-V is off by a mean of 0.22 eV (2.9%), which passes the limit of 5% that was set beforehand, as do its trends."], "members": [{"member": "RuO2", "note": "In B2GP-PLYP-D3(BJ) the adiabatic ionisation energy is above the vertical one, by up to 0.32 eV in electronic energy, which a method's own lowest structures and states couldn't give. These are single points on ωB97X-D3(BJ)'s, so at least one of the two values is poor there.", "ωB97M-V": 10.07, "PBE0-D3(BJ)": 9.89, "r²SCAN-D4": 9.55, "B2GP-PLYP-D3(BJ)": 10.09, "CCSD(T)": 9.83}, {"member": "RuO2F", "note": "The double hybrid lies 1.03 eV outside the other functionals' range for this value. Either side may be wrong, as where one determinant describes a species badly. In CCSD(T) the adiabatic ionisation energy is above the vertical one, by up to 0.17 eV in electronic energy, which a method's own lowest structures and states couldn't give. These are single points on ωB97X-D3(BJ)'s, so at least one of the two values is poor there. Its own record has more doubts.", "ωB97M-V": 10.98, "PBE0-D3(BJ)": 10.8, "r²SCAN-D4": 10.59, "B2GP-PLYP-D3(BJ)": 12.01, "CCSD(T)": 11.03}, {"member": "RuO2F2", "note": "In the reference determinant of B2GP-PLYP-D3(BJ), RuO2F2⁺ is a mixture of spins (⟨S²⟩ is 1.02, against 0.75 for a pure doublet), which makes B2GP-PLYP-D3(BJ) less sure.", "ωB97M-V": 11.14, "PBE0-D3(BJ)": 10.86, "r²SCAN-D4": 10.48, "B2GP-PLYP-D3(BJ)": 11.14, "CCSD(T)": 10.89}], "agreement": {"margin": 0.05, "all methods": {"on_each_member's_sign": {"agree": 3, "disagree": 0}, "on_each_pair's_order": {"agree": 2, "disagree": 1}}, "PBE0-D3(BJ) against ωB97M-V": {"on_each_member's_sign": {"agree": 3, "disagree": 0}, "on_each_pair's_order": {"agree": 3, "disagree": 0}, "mean_difference": -0.213, "mean_absolute_difference_as_percent_of_the_mean_size": 2.0, "mean_absolute_difference_in_changes_between_members_as_percent_of_their_mean_size": 9.3}, "r²SCAN-D4 against ωB97M-V": {"on_each_member's_sign": {"agree": 3, "disagree": 0}, "on_each_pair's_order": {"agree": 2, "disagree": 1}, "mean_difference": -0.523, "mean_absolute_difference_as_percent_of_the_mean_size": 4.9, "mean_absolute_difference_in_changes_between_members_as_percent_of_their_mean_size": 25.2}, "B2GP-PLYP-D3(BJ) against ωB97M-V": {"on_each_member's_sign": {"agree": 3, "disagree": 0}, "on_each_pair's_order": {"agree": 2, "disagree": 1}, "mean_difference": 0.35, "mean_absolute_difference_as_percent_of_the_mean_size": 3.3, "mean_absolute_difference_in_changes_between_members_as_percent_of_their_mean_size": 96.3}, "CCSD(T) against ωB97M-V": {"on_each_member's_sign": {"agree": 3, "disagree": 0}, "on_each_pair's_order": {"agree": 2, "disagree": 1}, "mean_difference": -0.147, "mean_absolute_difference_as_percent_of_the_mean_size": 1.7, "mean_absolute_difference_in_changes_between_members_as_percent_of_their_mean_size": 28.0}}}, {"quantity": "the adiabatic electron affinity, in eV", "methods_and_checks": ["Single points in PySCF, in a triple-zeta basis with diffuse functions (quadruple zeta for CCSD(T)), on ωB97X-D3(BJ) structures, with a shared spin–orbit shift and, unless the value is vertical, zero-point energy. A member may never have been made. Each ion has the lowest form that any start reached. Other isomers weren't searched for, and may lie lower. The check that follows covers only the members that are marked as within it. On 36 measured adiabatic electron affinities of transition metals' compounds (mostly oxides and carbonyls, with only two halides), ωB97M-V is off by a mean of 0.20 eV (9.8%), which passes the limit of 12% that was set beforehand, as do its trends."], "members": [{"member": "RuO2", "ωB97M-V": 2.26, "PBE0-D3(BJ)": 2.28, "r²SCAN-D4": 2.37, "B2GP-PLYP-D3(BJ)": 2.12, "CCSD(T)": 2.27}, {"member": "RuO2F", "ωB97M-V": 3.21, "PBE0-D3(BJ)": 3.0, "r²SCAN-D4": 2.76, "B2GP-PLYP-D3(BJ)": 2.9, "CCSD(T)": 3.07}, {"member": "RuO2F2", "ωB97M-V": 3.56, "PBE0-D3(BJ)": 3.43, "r²SCAN-D4": 3.2, "B2GP-PLYP-D3(BJ)": 3.02, "CCSD(T)": 3.28}], "agreement": {"margin": 0.05, "all methods": {"on_each_member's_sign": {"agree": 3, "disagree": 0}, "on_each_pair's_order": {"agree": 3, "disagree": 0}}, "PBE0-D3(BJ) against ωB97M-V": {"on_each_member's_sign": {"agree": 3, "disagree": 0}, "on_each_pair's_order": {"agree": 3, "disagree": 0}, "mean_difference": -0.107, "mean_absolute_difference_as_percent_of_the_mean_size": 4.0, "mean_absolute_difference_in_changes_between_members_as_percent_of_their_mean_size": 17.7}, "r²SCAN-D4 against ωB97M-V": {"on_each_member's_sign": {"agree": 3, "disagree": 0}, "on_each_pair's_order": {"agree": 3, "disagree": 0}, "mean_difference": -0.233, "mean_absolute_difference_as_percent_of_the_mean_size": 10.2, "mean_absolute_difference_in_changes_between_members_as_percent_of_their_mean_size": 43.1}, "B2GP-PLYP-D3(BJ) against ωB97M-V": {"on_each_member's_sign": {"agree": 3, "disagree": 0}, "on_each_pair's_order": {"agree": 3, "disagree": 0}, "mean_difference": -0.33, "mean_absolute_difference_as_percent_of_the_mean_size": 11.0, "mean_absolute_difference_in_changes_between_members_as_percent_of_their_mean_size": 30.8}, "CCSD(T) against ωB97M-V": {"on_each_member's_sign": {"agree": 3, "disagree": 0}, "on_each_pair's_order": {"agree": 3, "disagree": 0}, "mean_difference": -0.137, "mean_absolute_difference_as_percent_of_the_mean_size": 4.8, "mean_absolute_difference_in_changes_between_members_as_percent_of_their_mean_size": 22.3}}}, {"quantity": "the peak of the total cross section for ionisation by electrons, in Å²", "methods_and_checks": ["The binary-encounter-Bethe (BEB) model, on PySCF's Hartree–Fock orbitals with its threshold moved to DFT's ionisation energy, or on G₀W₀'s levels from ωB97X-D3(BJ). Both have core potentials beyond Ne. On 1 measured peak cross section of a transition metal's compound, BEB on Hartree–Fock's levels is off by 0.30 Å² (2.0%), but that is too few to judge."], "members": [{"member": "RuO2", "BEB on Hartree–Fock's levels": 7.18, "BEB on G₀W₀'s levels": 8.67}, {"member": "RuO2F", "note": "Hartree–Fock settled in another electronic state than DFT's, so the sum on its levels is rougher than usual.", "BEB on Hartree–Fock's levels": 7.28, "BEB on G₀W₀'s levels": 8.71}, {"member": "RuO2F2", "BEB on Hartree–Fock's levels": 7.83, "BEB on G₀W₀'s levels": 9.62}], "agreement": {"BEB on G₀W₀'s levels against BEB on Hartree–Fock's levels": {"on_each_member's_sign": {"agree": 3, "disagree": 0}, "on_each_pair's_order": {"agree": 3, "disagree": 0}, "mean_difference": 1.57, "mean_absolute_difference_as_percent_of_the_mean_size": 21.1, "mean_absolute_difference_in_changes_between_members_as_percent_of_their_mean_size": 55.4}}}, {"quantity": "the mean static electronic polarisability, in Å³", "methods_and_checks": ["ωB97M-V without its VV10 term, in PySCF, with all electrons in x2c-TZVPPall and diffuse functions. The polarisability is the electronic part alone, from the dipole in small static fields. The check that follows covers only the members that are marked as within it. On 16 measured polarisabilities (of hydrides, halides, three metallocenes and OsO4), ωB97M-V is off by a mean of 0.31 Å³ (3.6%), which passes the limit of 6% that was set beforehand, as do its trends."], "members": [{"member": "RuO2", "note": "It's within the check.", "ωB97M-V": 5.69}, {"member": "RuO2F", "ωB97M-V": 6.12}, {"member": "RuO2F2", "ωB97M-V": 6.45}]}]}